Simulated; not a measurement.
{"formula": "BaMoO4", "space_group": "I4_1/a", "property": "relaxed structure and ground state", "method": {"name": "r²SCANh", "program": "dft", "in_general": "The crystal is relaxed with density functional theory in a plane-wave PAW code, using r²SCANh, a hybrid of r²SCAN with a tenth of exact exchange, with spin. DFT starts from a learned potential's guess (PET-MAD or PET-OMat) where that lies near the starting structure, and from the starting structure too where the guess goes far. A few collinear magnetic orders are tried wherever a moment survives, and the relaxation keeps the starting symmetry unless such an order lowers it. All this is at 0 K, for perfectly ordered crystals, without zero-point energy, spin–orbit coupling, a Hubbard U or long-range dispersion forces. Here r²SCAN relaxes each crystal first and searches its magnetic orders. r²SCANh then relaxes it again on a coarser k-mesh, and its energy is corrected to the usual mesh by the change that r²SCAN shows between the two. That leaves an error of about 2 meV per atom in an insulator, and up to 20 in a metal. Where both functionals give a crystal no moments and a gap of over 0.15 eV, and r²SCAN shows that the coarser mesh displaces its structure, that is corrected in the same way."}, "structure": {"origin_choice": 2, "cell": {"a": 5.608, "c": 12.728}, "sites": [["Ba", "4a", 0, 0.25, 0.125], ["Mo", "4b", 0, 0.25, 0.625], ["O", "16f", 0.1202, 0.0182, 0.7023]], "relaxed_in": "r²SCANh", "starting_structure": "a measured one from the Crystallography Open Database", "before_relaxation": {"space_group": "I4_1/a", "origin_choice": 2, "cell": {"a": 5.585, "c": 12.829}, "sites": [["Ba", "4a", 0, 0.25, 0.125], ["Mo", "4b", 0, 0.25, 0.625], ["O", "16f", 0.1146, 0.0217, 0.7]]}}, "values": {"volume_Å3_per_atom": 16.68, "density_g_per_cm3": 4.93, "formation_energy_eV_per_atom": -2.743, "band_gap_eV": 5.44, "least_direct_gap_eV": 5.44, "magnetic_order": "none"}, "measured": ["Measured at 298 K: a = 5.585 Å and c = 12.829 Å (Nogueira et al., Journal of Applied Crystallography, 2013; COD 2300459). The relaxed volume is the same. In the measured cell, the relaxed fractional coordinates put every atom within 0.05 Å of its measured place."], "notes_on_the_results": {"notes": ["Relaxed BaMoO₄: space group I4_1/a, 12 atoms in the primitive cell, 16.68 Å³ per atom, 4.93 g/cm³", "Neighbours: Ba has 8 O (4 at 2.75 and 4 at 2.79 Å) [BaO₈ triangular dodecahedron]. Mo has 4 O at 1.76 Å [MoO₄ tetrahedron]. O has 1 Mo at 1.76 Å and 2 Ba at 2.75 and 2.79 Å. The shortest Ba–Mo distance is 3.97 Å.", "Formation energy: −2.743 eV per atom, from bcc Ba (space group Im-3m), bcc Mo (space group Im-3m) and O₂ molecules.", "Magnetism: no moments.", "r²SCAN had relaxed the crystal to 16.76 Å³ per atom.", "Band gap (r²SCANh): 5.44 eV, direct, at Γ. On this structure r²SCAN's gap is 4.58 eV, and direct."]}, "run_times": {"this_calculation": ["r²SCAN single point, 4 runs (12 atoms): from 6 s (200 k-points) to 42 s (4×4×4 k-mesh, spin-polarised) on 4 vCPUs (Intel Xeon), summing to 64 s.", "r²SCAN relaxation (12 atoms, 4×4×4 k-mesh, 5 steps): 18 s on 4 vCPUs (Intel Xeon).", "r²SCANh relaxation (12 atoms, 16 k-points, 5 steps): 43 s on 16 vCPUs (Intel Xeon).", "r²SCAN single point with band energies, 2 runs (12 atoms, 4×4×4 k-mesh): 4 s (bands at 3 k-points) and 26 s (bands at 44 k-points) on 4 vCPUs (Intel Xeon).", "r²SCANh single point with band energies (12 atoms, 32 k-points, bands at 1 k-point): 26 s on 16 vCPUs (Intel Xeon).", "Together these used 26 vCPU-minutes."]}}